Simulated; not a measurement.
{"formula": "Sr3Mg7Au4", "space_group": "C2/m", "property": "orbital make-up of the electronic states", "method": {"name": "r²SCAN, with Löwdin's projections of the states", "program": "our DFT code", "known_error": "In our tests on 61 crystals, our DFT code and VASP agreed within 0.05 eV on a centre and 1 point on a share nine times in ten, but another choice of orbitals often changes a share by 10 to 60% of itself, and typically moves a centre by 0.1 eV, or by 0.3 for an early metal's d and 0.7 for a metal's p."}, "notes": ["Our DFT code projects the states on free atoms' orbitals, made orthogonal by Löwdin's method, and our own script averages over energy, so counts and shares are approximate.", "A shell's centre is the mean energy of the middle 80% of its filled states, over all its element's atoms, and its marks are the means around their 10% and 90% points. Its count includes its share of the bonds, so a formally empty shell has one too.", "Energies are from the Fermi level, and states are counted down to −12 eV. A shell may have gaps between its marks, so its centre is a mean and needn't be a level. Weight in a distant band can pull a mark far out, and the centre too.", "Densities of states are of both spins, and are converged to about 5%, except beside narrow peaks and in dips. Those at the Fermi level are averaged over about 0.1 eV, so beside a steep edge they take in its tail.", "The empty d shell of Sr is projected on for the shares, and not for the counts.", "The d shell of Sr is wide enough to take in part of the neighbours' states, so its weight at the Fermi level can be too high.", "These states are calculated without spin–orbit coupling, which would split Au 5d."], "caution": "Some of these results are doubtful; see the notes after them.", "structure": {"cell": {"a": 17.163, "b": 4.523, "c": 10.673, "beta": 124.2}, "sites": [["Sr", "2a", 0, 0, 0], ["Sr", "4i", 0.3073, 0, 0.2939], ["Mg", "2c", 0, 0, 0.5], ["Mg", "4i", 0.1664, 0, 0.4282], ["Mg", "4i", 0.3192, 0, 0.9823], ["Mg", "4i", 0.49, 0, 0.7065], ["Au", "4i", 0.1131, 0, 0.8272], ["Au", "4i", 0.3366, 0, 0.7273]], "relaxed_in": "r²SCAN", "starting_structure": "a calculated one from the Alexandria database"}, "values": {"filled_shells": {"Au 5d": {"electrons_per_atom": 9.8, "centre_eV": -4.93, "lower_mark_eV": -5.3, "upper_mark_eV": -4.6}}, "states_at_the_fermi_level_per_eV_per_atom": 0.53, "mean_states_per_eV_per_atom_in_ranges_from_the_fermi_level": {"−1.5 to 0 eV": 0.38, "−0.3 to 0 eV": 0.49, "0 to 0.3 eV": 0.48, "0 to 1.5 eV": 0.52}, "shares_at_the_fermi_level_percent": {"Sr 4d": 35, "Au 5d": 3, "the rest": 63}, "states_at_the_fermi_level_per_eV_per_atom_of_its_element": {"Sr 4d": 0.85, "Au 5d": 0.046}}, "ground_state": {"method": "r²SCAN", "program": "our DFT code", "energy_above_hull_meV_per_atom": 29, "magnetic_order": "none"}, "notes_on_the_results": {"notes": ["Within 1.5 eV of the Fermi level the density of states, per eV and atom and averaged over about 0.1 eV, is highest (0.65) at +0.55 eV. Within 1.5 eV of the Fermi level it is lowest (0.27) at the lower end of that range.", "The rest of the states lies in shells that aren't named, such as most elements' outer s, or in no orbital, as between the atoms. At the Fermi level it is so large that the named shells are a poor description. Most metals' empty p shells aren't projected on, so their neighbours' counts and shares take in part of that weight."]}, "run_times": {"this_property": ["Our DFT code, r²SCAN single point with density of states, 2 runs (14 atoms, 9×9×9 k-mesh, 16×16×16 k-mesh for the density of states): 3.1 to 3.3 min each on 16 vCPUs (AMD EPYC).", "Of these, the runs added for the analysis of the shells (methods run: r²SCAN) used 50 vCPU-minutes.", "Of these, the runs added for the analysis of the Fermi level (methods run: r²SCAN) used 53 vCPU-minutes.", "A calculation may also rest on runs that weren't added for it."]}}